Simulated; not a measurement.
{"formula": "Ag2SnTe2Se", "space_group": "Cmc2_1", "property": "point defect", "of": {"defect": "F on Te's site"}, "method": {"name": "r²SCAN+rVV10 supercell at one k-point, searched from several starting structures in PBEsol, corrected for its size, and set against HSE06's band edges", "program": "VASP 6.6.1, with our DFT code for the band edges and the permittivity, and pydefect 0.10.1 for the correction"}, "notes": ["Charges from +1 to −1 were calculated, in a supercell of 48 atoms whose images lie 10.5 Å apart. There, at one mean-value k-point, away from Γ, VASP relaxed eleven defect structures with PBEsol, and then, with r²SCAN+rVV10, the best at each charge that the defect held. A relaxation stops, often at its first step in the second functional, once it is predicted to gain under 4 meV more in the first or 8 meV in the second, and that gain is counted. One that runs out of steps may have up to 50 meV left. The size correction (after Kumagai and Oba) uses a static permittivity of 12.0 to 14.3 by axis, from our DFT code's perturbation theory with r²SCAN. That functional gives this crystal a direct gap of only 0.20 eV, so the permittivity is a rough one, from a coarse k-mesh that avoids the points of high symmetry.", "The remaining notes are on the crystal's structure and ground state.", "The ground state's two gaps alone don't show whether spin–orbit coupling has inverted the bands.", "r²SCAN+rVV10 puts Cu's and Ag's filled d levels too high, so such a compound's gap is typically 0.6 to 1.1 eV too narrow, and can close."], "caution": "Some of these results are doubtful; see the notes after them.", "values": {"host_band_gap_eV": 0.54, "stable_charges": [1, -1], "further_charges_may_be_stable": true, "transition_levels": [{"charges": "+1/-1", "above_valence_band_eV": 0.32, "below_conduction_band_eV": 0.22}], "formation_energy_with_fermi_level_at_valence_band_top_eV": {"+1": 0.97, "-1": 1.6}, "formation_energy_with_fermi_level_in_mid_gap_eV": 1.24, "growth_for_these_energies": {"favours_the_defect": "most", "chemical_potentials_from_elements_at_0_K_eV": {"F": -3.33, "Te": 0.0}, "in_equilibrium_with": ["the phases into which the crystal would decompose, in its place", "elemental Te", "solid Ag₂Te from the Materials Project", "solid AgSnTe₂ (structure by analogy)", "solid Sn₃F₈ from the Materials Project"]}}, "structure": {"cell": {"a": 13.449, "b": 7.629, "c": 7.246}, "sites": [["Ag", "8b", 0.1559, 0.1683, 0], ["Sn", "4a", 0, 0.3402, 0.494], ["Te", "8b", 0.1681, 0.1746, 0.379], ["Se", "4a", 0, 0.3385, 0.8631]], "relaxed_in": "r²SCAN+rVV10", "starting_structure": "a calculated one from the Alexandria database"}, "ground_state": {"method": "r²SCAN+rVV10", "program": "our DFT code", "energy_above_hull_meV_per_atom": 58, "magnetic_order": "none"}, "notes_on_the_results": {"notes": ["Aligned by the mean electrostatic potential, HSE06's valence-band top lies 0.27 eV below r²SCAN+rVV10's, and its conduction-band bottom 0.11 eV above r²SCAN+rVV10's, whose gap is 0.16 eV with the supercell's settings. These values leave out spin–orbit coupling, which narrows the ground state's gap by 0.09 eV. Unless it is said below, a deep level stays put while those edges move, so its depth changes by that edge's shift.", "The level (+1/−1) is where those two charges cross, but the charge 0 may be stable between them, since not every starting structure settled in the search for a distortion that traps its electron. The charge of −1 may not be stable at all, since the state at a charge of 0 may lie lower.", "At a charge of +1, it has 1 Sn at 1.97 Å, where Te had 1 Sn at 2.72 Å and 3 Ag at 2.75 to 2.79 Å (of which 3 Ag are now 3.55 to 3.86 Å away), and lies 1.0 Å off the site. At a charge of −1, it has 1 Sn at 2.06 Å and 1 Ag at 2.38 Å, where Te had 1 Sn at 2.72 Å and 3 Ag at 2.75 to 2.79 Å (of which 2 Ag are now 4.30 to 4.88 Å away), and lies 1.7 Å off the site, and one Sn atom has moved 0.9 Å towards the defect's site.", "These energies put the crystal 58 meV per atom above its competing phases of other formulas, so it is taken as level with them, which narrows the chemical potentials' range or fixes them.", "Not every starting structure settled in the search for a distortion that traps an electron at a charge of +1, so a lower state at a charge of 0 may have been missed.", "These further numbers aren't settled. With a calculated band mass of 0.096 free-electron masses, a hydrogen-like model would bind the electron at a charge of 0 by under 0.01 eV.", "F₂ is taken as no richer than at 1000 K and 1 bar, and all else is at 0 K. No growth is in equilibrium with so unstable a crystal. Its own atoms' chemical potentials are on average 0.06 eV higher than those that are used, and one element's may be many times that, which would shift the formation energies, but not the levels.", "With so narrow a gap in r²SCAN the bands are far from parabolic, so the band mass is rough, and so is a shallow level's depth. Only the nearest neighbours are listed, so longer bonds may be left out."], "on_the_method": {"known_error": "Twenty donors' levels were 0.15 eV from measured ones on average, but the seven deeper than 0.1 eV were 0.4 off and the worst 1.4; formation energies were 0.5 eV off for Schottky and Frenkel pairs, nearly all in halides, and a like calculation of neutral oxygen vacancies was 0.8 eV off."}}, "run_times": {"this_property": ["Our DFT code, r²SCAN single point, 2 runs (12 atoms): 32 s (36 k-points) and 43 s (5×5×5 k-mesh) on 4 vCPUs (Intel Xeon).", "Our DFT code, r²SCAN single point with band energies, 2 runs (12 atoms, 72 k-points): 37 s (bands at 11 k-points) and 3.5 min (bands at 76 k-points) on 4 vCPUs.", "Our DFT code, HSE06 single point with band energies, 2 runs (12 atoms, 48 k-points): 4.6 min (bands at 2 k-points) and 5.1 min (bands at 4 k-points) on 16 vCPUs (AMD EPYC).", "Our DFT code, HSE06 single point (12 atoms, 48 k-points): 3.4 min on 16 vCPUs (AMD EPYC).", "Our DFT code, r²SCAN single point with band energies (12 atoms, 64 k-points, bands at 4 k-points): 21 s on 4 vCPUs (AMD EPYC).", "Our DFT code, r²SCAN DFPT permittivity and Born charges with their ground state (12 atoms, 3×3×3 k-mesh): 3.4 min on 16 vCPUs (AMD EPYC).", "Our DFT code, r²SCAN DFPT Γ-point phonons with their ground state (12 atoms, 3×3×3 k-mesh): 40 min on 16 vCPUs (AMD EPYC).", "pydefect, finite-size charge corrections, 13 runs: 2 to 4 s each on 4 vCPUs (AMD EPYC), summing to 28 s.", "Its runs, timed or not, include those on the perfect crystal, and any on an element, but not those behind its hull of competing phases."]}}